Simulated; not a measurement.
{"formula": "SrTiO3", "space_group": "I4/mcm", "property": "point defect", "of": {"defect": "F on O's site", "site": ["O", "8h", 0.2333, 0.7333, 0]}, "method": {"name": "HSE06 supercell at one k-point, with the atoms held where r²SCAN left them after a search in PBEsol, and corrected for its size", "program": "VASP 6.6.1, with our DFT code for the band gap and the permittivities, and pydefect 0.10.1 for the correction", "known_error": "Twenty donors' levels were 0.13 eV from measured ones on average, but the eight deeper than 0.1 eV were 0.3 off and the worst 1.2."}, "notes": ["Only the nearest neighbours are listed, so longer bonds may be left out.", "A shallow level's depth isn't the hybrid's own, since the model takes its mass and permittivity from the study in r²SCAN. In such a compound of Ti, HSE06's gap may be too wide as well as too narrow, and the levels' depths err with it.", "The remaining notes are on the crystal's structure and ground state.", "The gap in r²SCAN is typically 20 to 30% too narrow, by our tests."], "caution": "Some of these results are doubtful; see the notes after them.", "structure": {"cell": {"a": 5.518, "c": 7.827}, "sites": [["Sr", "4b", 0, 0.5, 0.25], ["Ti", "4c", 0, 0, 0], ["O", "4a", 0, 0, 0.25], ["O", "8h", 0.2333, 0.7333, 0]], "relaxed_in": "r²SCAN", "starting_structure": "a calculated one from the Materials Project"}, "values": {"host_band_gap_eV": 3.39, "stable_charges": [1, 0], "further_charges_may_be_stable": true, "transition_levels": [{"charges": "+1/0", "above_valence_band_eV": 3.39, "below_conduction_band_eV": 0.0, "kind": "shallow donor"}]}, "ground_state": {"method": "r²SCAN", "program": "our DFT code", "energy_above_hull_meV_per_atom": 0, "magnetic_order": "none"}, "notes_on_the_results": {"notes": ["By its imaginary polar vibration the perfect crystal would distort at 0 K, and these numbers are for the undistorted form.", "Charges from +1 to −1 were calculated, in a supercell of 60 atoms whose images lie 9.6 Å apart. There, at one mean-value k-point, away from Γ, VASP relaxed eight defect structures with PBEsol, and then, with r²SCAN, the best at each charge that the defect held. A relaxation stops, often at its first step in the second functional, once it is predicted to gain under 4 meV more in the first or 8 meV in the second, and that gain is counted. One that runs out of steps may have up to 50 meV left. The size correction (after Kumagai and Oba) uses a static permittivity taken as over 200. In our DFT code's perturbation theory with r²SCAN a polar vibration is imaginary, at 88i cm⁻¹, so the crystal has no static permittivity of its own, and that vibration is taken as real and very soft. Of two sites it is on the one that is lowest at a charge of +1, by 0.02 eV in PBEsol. Its other charges were started only there, and on another site its levels may differ.", "VASP then ran HSE06 on two of the defect's structures and on the perfect cell, with the atoms held. Those are the states that were stable in r²SCAN or might become so, and the hybrid hasn't tested any other charge. The valence-band top is the perfect cell's highest level, moved by r²SCAN's step from its k-point to the true top, and the gap of 3.4 eV is HSE06's by our DFT code.", "As the Fermi level rises through the gap, the defect's charge goes from +1 to 0. (+1/0) is shallow: no deeper state of its electron was found, and a hydrogen-like model with a calculated band mass of 0.84 free-electron masses binds it by under 0.01 eV. No negative state was found to be stable in the gap.", "Counting from the valence-band top, the study from r²SCAN's energies, in the same gap, has (+1/0) shallow, under 0.01 eV from the conduction-band bottom by a hydrogen-like model.", "At a charge of +1, it has 2 Ti at 2.11 Å and 4 Sr at 2.66 to 2.92 Å, where O had 2 Ti at 1.96 Å and 4 Sr at 2.67 to 2.86 Å.", "In HSE06 some of the charge is in a band at a charge of 0, so that state is left out.", "At a charge of −1 the extra electrons spread widely from each of the search's usual starting structures that settled in PBEsol, whose conduction band lies too low. So three distorted starting structures were relaxed again at a k-point where that band lies 0.09 eV higher. None gave a settled structure with those electrons localised in the gap. A DX centre isn't ruled out.", "These further numbers aren't settled. A state at a charge of 0 isn't counted, since some of the charge is in a band. If it is counted, then by HSE06's own states, at +1 and 0, (+1/0) lies 0.17 eV inside the conduction band. The energy of so spread an electron depends on the cell. At its one k-point, the perfect crystal's lowest empty level lies 0.37 eV above the conduction-band bottom, and the electron gains up to 0.18 eV by exchange with itself."]}, "run_times": {"this_property": ["Our DFT code, r²SCAN single point, 2 runs (10 atoms): 5 s (75 k-points) and 8 s (7×7×7 k-mesh) on 4 vCPUs (AMD EPYC).", "Our DFT code, HSE06 single point with band energies (10 atoms, 75 k-points, bands at 3 k-points): 20 s on 16 vCPUs (AMD EPYC).", "Our DFT code, r²SCAN single point with band energies (10 atoms, 6×6×6 k-mesh, bands at 4 k-points): 7 s on 4 vCPUs (AMD EPYC).", "Our DFT code, r²SCAN DFPT Γ-point phonons, permittivity and Born charges with their ground state (10 atoms, 5×5×5 k-mesh, further k-points of its own for the field's response): 16 s on 16 vCPUs (AMD EPYC).", "pydefect, finite-size charge corrections, 9 runs: 2 to 4 s each on 4 vCPUs (AMD EPYC), summing to 25 s.", "Its runs, timed or not, include those on the perfect crystal, and the semilocal search for the defect's structures."]}}